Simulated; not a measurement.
{"formula": "Cr3Ti4(PO4)6", "space_group": "P-1", "property": "electric field gradients and quadrupole couplings", "method": {"name": "r²SCAN+U (U = 1 eV on Cr and 1.4 eV on Ti)", "program": "dft", "known_error": "In our tests on 74 crystals, none a known magnet or with a U, 83 quadrupole couplings lay typically 10% from the measured ones, but small ones can be far off, and in four salts with nearly degenerate d orbitals Fe's Mössbauer splittings were mostly 1.6 to 3 times too large."}, "notes": ["The gradients are for atoms at rest. Vzz is the tensor's principal value of largest size. A coupling is the size of eQVzz/h, for the isotope's tabulated quadrupole moment Q (Stone, IAEA, INDC(NDS)-0833, 2021). A site's number counts its element's sites in the structure's order.", "The gradients are those of the magnetic state, whose order, uneven filling of the orbitals or slight distortion can give a site a gradient or an asymmetry that the structure's symmetry forbids. Where it makes a site's atoms differ, the largest is given. An NQR line leaves out the hyperfine field of that order, which would split it.", "The remaining notes are on the crystal's structure and ground state.", "In our tests on oxides, the gap in r²SCAN with a U missed measured ones by 0.5 eV on average, and was about as often too wide as too narrow.", "r²SCAN+U can choose the wrong magnetic order, or give one to a crystal that really has none."], "caution": "Some of these results are doubtful; see the notes after them.", "values": {"sites": {"Cr1": {"Vzz_1e21_V_per_m2": -6.25, "asymmetry": 0.31, "isotope": "53Cr", "quadrupole_coupling_size_MHz": 22.7, "highest_NQR_line_MHz": 11.5}, "Cr2": {"Vzz_1e21_V_per_m2": 4.31, "asymmetry": 0.5, "isotope": "53Cr", "quadrupole_coupling_size_MHz": 15.6, "highest_NQR_line_MHz": 8.13}, "Ti1": {"Vzz_1e21_V_per_m2": 4.12, "asymmetry": 0.42, "Vzz_axis": "at 16° to its shortest bond (to O)", "isotope": "49Ti", "quadrupole_coupling_size_MHz": 24.6, "highest_NQR_line_MHz": 5.18}, "Ti2": {"Vzz_1e21_V_per_m2": -4.27, "asymmetry": 1.0, "isotope": "49Ti", "quadrupole_coupling_size_MHz": 25.5, "highest_NQR_line_MHz": 4.88}, "P1": {"Vzz_1e21_V_per_m2": -2.63, "asymmetry": 0.35}, "P2": {"Vzz_1e21_V_per_m2": -2.39, "asymmetry": 0.16}, "P3": {"Vzz_1e21_V_per_m2": 1.46, "asymmetry": 0.5}, "O1": {"Vzz_1e21_V_per_m2": 9.51, "asymmetry": 0.71, "isotope": "17O", "quadrupole_coupling_size_MHz": 5.89, "highest_NQR_line_MHz": 1.63}, "O2": {"Vzz_1e21_V_per_m2": 9.5, "asymmetry": 0.4, "isotope": "17O", "quadrupole_coupling_size_MHz": 5.88, "highest_NQR_line_MHz": 1.71}, "O3": {"Vzz_1e21_V_per_m2": 9.9, "asymmetry": 0.13, "isotope": "17O", "quadrupole_coupling_size_MHz": 6.13, "highest_NQR_line_MHz": 1.83}, "O4": {"Vzz_1e21_V_per_m2": 9.36, "asymmetry": 0.51, "isotope": "17O", "quadrupole_coupling_size_MHz": 5.79, "highest_NQR_line_MHz": 1.66}, "O5": {"Vzz_1e21_V_per_m2": 9.58, "asymmetry": 0.04, "isotope": "17O", "quadrupole_coupling_size_MHz": 5.93, "highest_NQR_line_MHz": 1.78}, "O6": {"Vzz_1e21_V_per_m2": 9.06, "asymmetry": 0.77, "isotope": "17O", "quadrupole_coupling_size_MHz": 5.61, "highest_NQR_line_MHz": 1.54}, "O7": {"Vzz_1e21_V_per_m2": 9.26, "asymmetry": 0.04, "isotope": "17O", "quadrupole_coupling_size_MHz": 5.73, "highest_NQR_line_MHz": 1.72}, "O8": {"Vzz_1e21_V_per_m2": 10.2, "asymmetry": 0.58, "isotope": "17O", "quadrupole_coupling_size_MHz": 6.33, "highest_NQR_line_MHz": 1.8}, "O9": {"Vzz_1e21_V_per_m2": 8.86, "asymmetry": 0.58, "isotope": "17O", "quadrupole_coupling_size_MHz": 5.48, "highest_NQR_line_MHz": 1.56}, "O10": {"Vzz_1e21_V_per_m2": 9.15, "asymmetry": 0.42, "isotope": "17O", "quadrupole_coupling_size_MHz": 5.66, "highest_NQR_line_MHz": 1.65}, "O11": {"Vzz_1e21_V_per_m2": 9.15, "asymmetry": 0.07, "isotope": "17O", "quadrupole_coupling_size_MHz": 5.66, "highest_NQR_line_MHz": 1.7}, "O12": {"Vzz_1e21_V_per_m2": 9.81, "asymmetry": 0.55, "isotope": "17O", "quadrupole_coupling_size_MHz": 6.07, "highest_NQR_line_MHz": 1.73}}}, "structure": {"cell": {"a": 6.38, "b": 8.105, "c": 9.475, "alpha": 105.95, "beta": 106.82, "gamma": 101.64}, "sites": [["Cr", "1a", 0, 0, 0], ["Cr", "2i", 0.2589, 0.8023, 0.2663], ["Ti", "2i", 0.0365, 0.7079, 0.5176], ["Ti", "2i", 0.3887, 0.4584, 0.1202], ["P", "2i", 0.1012, 0.5997, 0.84], ["P", "2i", 0.2259, 0.1412, 0.7698], ["P", "2i", 0.4107, 0.2412, 0.3784], ["O", "2i", 0.0241, 0.1924, 0.6714], ["O", "2i", 0.0823, 0.5583, 0.666], ["O", "2i", 0.1247, 0.7914, 0.9266], ["O", "2i", 0.1167, 0.5286, 0.1618], ["O", "2i", 0.1988, 0.9452, 0.698], ["O", "2i", 0.2221, 0.189, 0.9398], ["O", "2i", 0.2601, 0.2958, 0.471], ["O", "2i", 0.308, 0.5415, 0.9228], ["O", "2i", 0.3011, 0.048, 0.2625], ["O", "2i", 0.3498, 0.7284, 0.5025], ["O", "2i", 0.4341, 0.3611, 0.2793], ["O", "2i", 0.4567, 0.2581, 0.7746]], "relaxed_in": "r²SCAN+U (U = 1 eV on Cr and 1.4 eV on Ti)", "starting_structure": "a calculated one from the Materials Project"}, "ground_state": {"method": "r²SCAN+U", "program": "dft", "energy_above_hull_meV_per_atom": 21, "magnetic_order": "antiferromagnetic"}, "notes_on_the_results": {"notes": ["Where the asymmetry is near 1, Vzz's sign and axis say little.", "The remaining notes are on the crystal's structure and ground state.", "The electrons with a U may settle in several states, and this is the lowest that a search found in this cell."]}, "run_times": {"this_property": ["r²SCAN+U single point with electric field gradients (74 atoms, 48 k-points, spin-polarised): 3.2 min on 16 vCPUs (AMD EPYC)."]}}